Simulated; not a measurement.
{"formula": "PtIn8O8", "space_group": "Fm-3m", "property": "band gap under pressure", "method": {"name": "r²SCAN, from cells of slightly less and more volume with the shape and atoms relaxed, at 0 K", "program": "dft", "known_error": "In our tests of r²SCAN on nine mostly stiff crystals without moments, the gap's dE/d ln V was on average 1.0 eV from the measured one and its dE/dP 7 meV per GPa, though a soft crystal's error per GPa can be many times that."}, "notes": ["The slopes leave out spin–orbit coupling, which can change them.", "The remaining notes are on the crystal's structure and ground state.", "The gap of an oxide of Zn, Cd, In or tetravalent Sn in r²SCAN is often half the real one."], "structure": {"cell": {"a": 10.257}, "sites": [["Pt", "4a", 0, 0, 0], ["In", "8c", 0.25, 0.25, 0.25], ["In", "24e", 0.2559, 0, 0], ["O", "32f", 0.3662, 0.3662, 0.3662]], "relaxed_in": "r²SCAN", "starting_structure": "a guess, made by putting other elements into another crystal's structure, and relaxing or resizing it with learned potentials"}, "values": {"gap_slope_with_pressure_meV_per_GPa": 31.2, "gap_slope_with_log_volume_eV": -4.13, "least_direct_gap_slope_with_log_volume_eV": -4.2, "hydrostatic_bulk_modulus_GPa": 132}, "ground_state": {"method": "r²SCAN", "program": "dft", "energy_above_hull_meV_per_atom": 0, "band_gap_eV": 1.17, "band_gap_with_spin_orbit_eV": 1.07, "magnetic_order": "none"}, "notes_on_the_results": {"notes": ["With 2% less and more volume (steps of 0.02 in ln V), and the shape and atoms relaxed, the pressure changes by +2.78 and −2.52 GPa, which is a bulk modulus of 132 GPa.", "The r²SCAN gap changes by +82 meV when squeezed and by −83 meV when stretched, so dE/d ln V is −4.13 eV and dE/dP is 31.2 meV per GPa.", "The least direct gap changes by +84 meV when squeezed and by −84 meV when stretched, so its dE/d ln V is −4.20 eV and its dE/dP is 31.7 meV per GPa."]}, "run_times": {"this_property": ["r²SCAN relaxation in a fixed cell, 3 runs (17 atoms, 5×5×5 k-mesh): from 6 s (1 step) to 12 s (3 steps) on 16 vCPUs (AMD EPYC), summing to 27 s.", "r²SCAN single point with band energies, 3 runs (17 atoms, 4×4×4 k-mesh): from 9 s to 10 s (both of those: bands at 10 k-points) on 4 vCPUs (AMD EPYC), summing to 28 s.", "Together these used 9.1 vCPU-minutes."]}}